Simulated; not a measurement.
{"material": "LaRh₂ on 4H-SiC(000-1)", "family": "contacts to silicon carbide", "design": {"semiconductor": "4H-SiC", "face": "(000-1)", "contact": "LaRh2"}, "name": "LaRh₂ on 4H-SiC(000-1)", "semiconductor": "4H-SiC", "semiconductor_face": "(000-1)", "contact": "LaRh2", "contact_structure": "relaxed from COD 1539384", "contact_space_group": "Fd-3m", "spin": "none, so any magnetic order is left out", "terminating_element": null, "segregated_element": null, "method": "Periodic cells of alternating semiconductor and contact, each with two interfaces and its own orientation of the contact, which takes the strain. The learned potential PET-MAD chose each cell's endings and arrangement. Our DFT code then relaxed all but the semiconductor's middle in r²SCAN (PAW, 480 eV). A barrier joins r²SCAN's Fermi level to the bulk's HSE06 band edges through the electrostatic potential in that middle, with spin–orbit coupling in the valence edge. It is the named face's, and the interface energy is the mean of that face's and the opposite one's. The interface energy is against the bulk semiconductor and the strained contact, whose strain energy is the learned potential's, at the chemical potentials given, which are in the middle of any range that is left free, and against the pure element for any added atoms. That with no reservoir has each cell at the potentials that favour it least, of those that the two crystals allow. A relaxation has settled once its forces are under 0.12 eV/Å and the next step promises under 0.03 eV, or once they are under 0.35 eV/Å and two steps have gained under 0.03 eV.", "check_against_measurements": {"summary": "This method failed its comparison with measurements on such contacts. Against 8 published barriers of cleanly laid or reacted contacts on bare 6H-SiC, it was 0.39 eV off (root mean square), and 0.18 eV too high on average. Seven more, on oxygen-covered 3C-SiC, were 0.71 eV too low. Over all 15, the difference between two contacts was 0.51 eV off, which is worse than the 0.41 eV of predicting none, and had the right sign in only 12 of 23 pairs that differ by 0.2 eV or more. Most compounds, and interface energies, are unchecked. The calculated gaps are 0.11 to 0.14 eV under the measured ones in Hara's thesis (Kyoto University). So these values are this method's, and aren't known to be a real contact's.", "properties": {}}, "notes": ["with one cell, the barrier is that of the arrangement found, and another search could give a different one", "on this polar face the barrier is rough, as the potential's slope in the semiconductor's middle is followed in a straight line to the face", "every interface is clean and at 0 K; the search lets the outer 3 to 4 Å of each crystal mix, which for a reactive metal can take up most or all of the contact, as that may be only 11 Å thick", "the search is short and can miss the lowest arrangement, and the barriers have no image lowering or band bending", "the k-mesh is shifted to leave out the zone's centre, so states at a band's very edge aren't sampled; a negative barrier means that the Fermi level lies in the band, and its size is rough", "VASP supplied the band edges' small steps from the k-mesh to the true extrema, and the spin–orbit shift", "the search could add or remove outer atoms, so the element that meets the contact needn't be the one that usually ends this face"], "electron_barrier_eV": 1.23, "hole_barrier_eV": 1.91, "hse06_band_gap_eV": 3.14, "interface_energy_J_per_m2": 0.78, "interface_energy_with_no_reservoir_J_per_m2": 1.6, "values_are": "means over the cells", "cells_without_a_result": 0, "barrier_standard_error_eV": 0.27, "barrier_standard_error_is": "from the 0.27 eV by which such a contact's cells usually scatter", "chemical_potentials_against_the_elements_eV": {"Si": -0.36, "C": -0.36, "La": -1.1, "Rh": -0.55}, "cells": [{"contact_face": "(111)", "contact_strains_percent": [-1.5, -1.5], "area_angstrom2": 24.6, "formula": "C24La6Rh14Si28", "electron_barrier_eV": 1.23, "hole_barrier_eV": 1.91, "interface_energy_J_per_m2": 0.78, "rough_electron_barrier_at_the_opposite_face_eV": 1.68, "k_mesh": [6, 6, 1], "largest_force_eV_per_angstrom": 0.029, "relaxation_settled": true, "thickest_mixed_layer_angstrom": 0.1, "contact_atoms": 20, "contact_atoms_over_3.6_angstrom_from_the_semiconductors": 11, "structure_from_the_learned_potential": {"lattice_angstrom": [[4.614, 2.664, 0.0], [-4.614, 2.664, 0.0], [-0.014, 0.744, 37.411]], "species": ["La", "Rh", "La", "Rh", "Si", "Rh", "Si", "Si", "Si", "C", "C", "C", "Si", "Si", "Si", "C", "C", "C", "Si", "Si", "Si", "C", "C", "C", "Si", "Si", "Si", "C", "C", "C", "Si", "Si", "Si", "C", "C", "C", "Si", "Si", "Si", "C", "C", "C", "Si", "Si", "Si", "C", "C", "C", "Si", "Si", "Si", "C", "C", "C", "Si", "Si", "Si", "Rh", "Rh", "Rh", "La", "Rh", "La", "Rh", "Rh", "Rh", "La", "Rh", "La", "Rh", "Rh", "Rh"], "cartesian_positions_angstrom": [[0.068, 1.148, -15.497], [3.101, 1.017, -14.834], [-2.991, 1.242, -14.107], [1.426, 1.631, -12.536], [-0.74, 2.783, -12.663], [4.005, 2.584, -12.737], [1.53, 2.648, -10.415], [-1.527, 2.676, -10.387], [-4.624, 2.673, -10.449], [-1.551, 0.895, -9.778], [1.538, 0.874, -9.758], [0.013, 3.565, -9.755], [3.073, 3.555, -7.881], [-3.076, 3.552, -7.869], [0.003, 3.559, -7.873], [-0.002, 1.778, -7.254], [-1.538, 4.444, -7.252], [-3.074, 1.778, -7.245], [-0.001, 1.778, -5.357], [1.539, 4.441, -5.353], [-1.538, 4.443, -5.356], [1.537, 0.89, -4.722], [-1.538, 0.89, -4.72], [-0.001, 3.553, -4.721], [1.538, 0.888, -2.832], [-1.538, 0.888, -2.832], [0.0, 3.552, -2.832], [-1.538, 2.664, -2.209], [0.0, 0.0, -2.209], [1.538, 2.664, -2.209], [-1.538, 2.664, -0.315], [0.0, 0.0, -0.315], [1.538, 2.664, -0.315], [1.538, 0.888, 0.315], [-1.538, 0.888, 0.315], [0.0, 3.552, 0.315], [1.538, 0.888, 2.203], [-1.538, 0.888, 2.203], [0.0, 3.552, 2.203], [0.0, 1.776, 2.826], [1.538, 4.44, 2.826], [-1.538, 4.44, 2.826], [0.0, 1.775, 4.716], [1.538, 4.439, 4.722], [-1.538, 4.439, 4.717], [1.538, 0.891, 5.356], [-1.534, 0.885, 5.356], [-0.003, 3.549, 5.355], [1.537, 0.892, 7.242], [-0.005, 3.546, 7.242], [-1.533, 0.883, 7.242], [-4.607, 2.656, 7.866], [1.539, 2.67, 7.866], [-1.546, 2.658, 7.865], [0.291, 5.129, 9.731], [-1.852, 2.51, 9.731], [1.563, 3.011, 9.732], [-0.374, 3.305, 11.224], [-1.141, 0.68, 11.228], [1.511, 1.33, 11.228], [-3.077, 1.772, 12.955], [-0.004, 1.774, 13.551], [-1.539, 4.436, 14.159], [0.772, 0.445, 15.797], [0.769, 3.11, 15.796], [-1.541, 1.775, 15.802], [3.079, 1.788, 17.472], [-3.079, 1.783, 18.05], [0.005, 1.791, 18.615], [2.33, 3.153, 20.3], [-2.288, 3.154, 20.251], [0.018, 4.487, 20.316]]}, "structure_relaxed_in_r2scan": {"lattice_angstrom": [[4.614, 2.664, 0.0], [-4.614, 2.664, 0.0], [0.001, 0.609, 37.371]], "species": ["La", "Rh", "La", "Rh", "Si", "Rh", "Si", "Si", "Si", "C", "C", "C", "Si", "Si", "Si", "C", "C", "C", "Si", "Si", "Si", "C", "C", "C", "Si", "Si", "Si", "C", "C", "C", "Si", "Si", "Si", "C", "C", "C", "Si", "Si", "Si", "C", "C", "C", "Si", "Si", "Si", "C", "C", "C", "Si", "Si", "Si", "C", "C", "C", "Si", "Si", "Si", "Rh", "Rh", "Rh", "La", "Rh", "La", "Rh", "Rh", "Rh", "La", "Rh", "La", "Rh", "Rh", "Rh"], "cartesian_positions_angstrom": [[0.041, 1.24, -15.508], [3.068, 1.118, -14.812], [-3.036, 1.289, -14.18], [1.43, 1.706, -12.579], [-0.781, 2.859, -12.644], [4.032, 2.659, -12.726], [1.532, 2.637, -10.413], [-1.52, 2.66, -10.383], [-4.615, 2.655, -10.431], [-1.545, 0.878, -9.782], [1.54, 0.859, -9.761], [0.017, 3.549, -9.745], [3.074, 3.541, -7.88], [-3.074, 3.536, -7.869], [0.008, 3.546, -7.868], [0.001, 1.765, -7.251], [-1.536, 4.431, -7.249], [-3.07, 1.765, -7.238], [0.0, 1.769, -5.355], [1.541, 4.433, -5.349], [-1.537, 4.435, -5.354], [1.539, 0.884, -4.719], [-1.536, 0.882, -4.718], [0.001, 3.546, -4.72], [1.538, 0.888, -2.832], [-1.538, 0.888, -2.832], [0.0, 3.552, -2.832], [-1.538, 2.664, -2.209], [0.0, 0.0, -2.209], [1.538, 2.664, -2.209], [-1.538, 2.664, -0.315], [0.0, 0.0, -0.315], [1.538, 2.664, -0.315], [1.538, 0.888, 0.315], [-1.538, 0.888, 0.315], [0.0, 3.552, 0.315], [1.538, 0.888, 2.203], [-1.538, 0.888, 2.203], [0.0, 3.552, 2.203], [0.0, 1.776, 2.826], [1.538, 4.44, 2.826], [-1.538, 4.44, 2.826], [0.0, 1.775, 4.717], [1.538, 4.439, 4.724], [-1.537, 4.439, 4.718], [1.538, 0.893, 5.352], [-1.533, 0.886, 5.353], [-0.003, 3.548, 5.353], [1.537, 0.895, 7.24], [-0.004, 3.548, 7.24], [-1.532, 0.886, 7.24], [-4.604, 2.655, 7.864], [1.542, 2.676, 7.864], [-1.55, 2.662, 7.863], [0.28, 5.124, 9.731], [-1.855, 2.523, 9.73], [1.575, 3.011, 9.731], [-0.375, 3.296, 11.208], [-1.131, 0.687, 11.212], [1.502, 1.343, 11.211], [-3.075, 1.784, 13.017], [-0.002, 1.785, 13.563], [-1.539, 4.442, 14.168], [0.763, 0.459, 15.818], [0.757, 3.118, 15.804], [-1.541, 1.776, 15.817], [3.062, 1.793, 17.492], [-3.086, 1.788, 18.044], [-0.006, 1.805, 18.586], [2.336, 3.159, 20.303], [-2.296, 3.161, 20.257], [0.018, 4.483, 20.299]]}}], "notes_on_the_results": {"notes": ["the search could add or remove atoms at the chemical potentials given, as if from a reservoir, and the interface energy includes what that gained; had the two crystals been their only source, with pure elements left over, the same cells would give 1.60 J/m², or less if those elements reacted in turn"]}, "run_times": ["structure search with the learned potential PET-MAD (72 atoms): 504 s on 16 vCPUs (AMD EPYC).", "r²SCAN relaxation in our DFT code (72 atoms): 107 s on 16 vCPUs (Intel Xeon).", "r²SCAN single point in our DFT code (72 atoms): 328 s on 16 vCPUs (AMD EPYC)."]}